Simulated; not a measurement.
{"formula": "CdTe", "space_group": "F-43m", "property": "the gap in a hybrid made for molecules, with unscreened exchange at long range", "method": {"name": "a long-range corrected hybrid, starting from the crystal as relaxed in r²SCAN+rVV10", "program": "dft", "settings": {"hybrid": "CAM-B3LYP"}, "run_in": "CAM-B3LYP", "as_run": ["The DFT code calculated the crystal as relaxed in r²SCAN+rVV10, with no atom moved, in CAM-B3LYP, which has 19% exact exchange at short range and 65% at long range, with parameters fitted to molecules."], "in_general": "CAM-B3LYP (Yanai et al., 2004) and LC-ωPBE (Vydrov and Scuseria, 2006) lack a crystal's screening. Spin–orbit coupling and zero-point motion are left out. Allowing for those, in our tests CAM-B3LYP's gaps were 1 to 3 eV too wide in semiconductors and main-group oxides, and LC-ωPBE's 4 to 5, reaching 5 and 7 with partly filled d shells. CAM-B3LYP was within about 1 eV in alkali halides and alkaline-earth fluorides. The DFT code gives the levels and the moments. Our own scripts find the band edges, taking levels between the k-mesh's points from a like hybrid of shorter range.", "caveats": ["Spin–orbit coupling, which is left out, may narrow this gap. In our tests on 257 tellurides, pooled over methods from PBE and r²SCAN to hybrids and G₀W₀, it took 0.2 eV off the gap in the median, and up to 0.6."]}, "notes": ["The DFT code calculated the crystal as relaxed in r²SCAN+rVV10, with no atom moved, in CAM-B3LYP, which has 19% exact exchange at short range and 65% at long range, with parameters fitted to molecules."], "structure": {"cell": {"a": 6.52}, "sites": [["Cd", "4a", 0, 0, 0], ["Te", "4c", 0.25, 0.25, 0.25]], "relaxed_in": "r²SCAN+rVV10", "starting_structure": "a measured one from the Crystallography Open Database"}, "values": {"band_gap_by_CAM-B3LYP_in_eV": 3.84}, "notes_on_the_results": {"notes": ["Band gap (CAM-B3LYP): 3.84 eV, direct, at Γ. Spin–orbit coupling, which is left out, may narrow this gap. In our tests on 257 tellurides, pooled over methods from PBE and r²SCAN to hybrids and G₀W₀, it took 0.2 eV off the gap in the median, and up to 0.6. r²SCAN+rVV10's own gap is 1.17 eV, and direct."]}, "run_times": {"this_calculation": ["CAM-B3LYP single point (2 atoms, 6×6×6 k-mesh): 6 s on 16 vCPUs (Intel Xeon)."]}}